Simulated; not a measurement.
{"formula": "Ba2VN3", "space_group": "Cmce", "property": "electric field gradients and quadrupole couplings", "method": {"name": "r²SCAN", "program": "dft", "known_error": "In our tests on 74 crystals, 83 quadrupole couplings of various elements lay typically 10% from the measured ones, and within 25% four times in five, though small ones can be far off."}, "notes": ["The gradients are for atoms at rest. Vzz is the tensor's principal value of largest size. A coupling is the size of eQVzz/h, for the isotope's tabulated quadrupole moment Q (Stone, IAEA, INDC(NDS)-0833, 2021). A site's number counts its element's sites in the structure's order.", "The remaining notes are on the crystal's structure and ground state.", "The gap in r²SCAN is typically 20 to 30% too narrow, by our tests."], "caution": "Some of these results are doubtful; see the notes after them.", "structure": {"cell": {"a": 5.885, "b": 11.576, "c": 12.997}, "sites": [["Ba", "8f", 0, 0.0557, 0.1457], ["Ba", "8f", 0, 0.1411, 0.5775], ["V", "8f", 0, 0.245, 0.3321], ["N", "8e", 0.25, 0.277, 0.25], ["N", "8f", 0, 0.0961, 0.3658], ["N", "8f", 0, 0.1665, 0.9426]], "relaxed_in": "r²SCAN", "starting_structure": "a guess, made by putting other elements into a known structure and scaling its cell"}, "values": {"sites": {"Ba1": {"Vzz_1e21_V_per_m2": -8.8, "asymmetry": 0.56, "isotope": "137Ba", "quadrupole_coupling_size_MHz": 50.2, "highest_NQR_line_MHz": 26.4}, "Ba2": {"Vzz_1e21_V_per_m2": -10.6, "asymmetry": 0.47, "isotope": "137Ba", "quadrupole_coupling_size_MHz": 60.4, "highest_NQR_line_MHz": 31.3}, "V": {"Vzz_1e21_V_per_m2": 2.75, "asymmetry": 0.56, "Vzz_axis": "along a", "isotope": "51V", "quadrupole_coupling_size_MHz": 3.46, "highest_NQR_line_MHz": 0.716}, "N1": {"Vzz_1e21_V_per_m2": -2.0, "asymmetry": 0.29, "isotope": "14N", "quadrupole_coupling_size_MHz": 0.989, "highest_NQR_line_MHz": 0.813}, "N2": {"Vzz_1e21_V_per_m2": 2.15, "asymmetry": 0.87, "isotope": "14N", "quadrupole_coupling_size_MHz": 1.06, "highest_NQR_line_MHz": 1.03}, "N3": {"Vzz_1e21_V_per_m2": 1.97, "asymmetry": 0.8, "isotope": "14N", "quadrupole_coupling_size_MHz": 0.974, "highest_NQR_line_MHz": 0.926}}}, "ground_state": {"method": "r²SCAN", "program": "dft", "energy_above_hull_meV_per_atom": 0, "magnetic_order": "none"}, "notes_on_the_results": {"notes": ["By Löwdin's projections, V's d orbitals hold 3.54 electrons, and dxy + dx²−y² − (dxz + dyz)/2 − dz² is +0.15, with z along the axis of Vzz. These counts move charge from anions to cations, so they compare only between sites with like neighbours, and to about 0.03 electron. A positive imbalance makes Vzz more positive, but uneven p orbitals, which aren't counted, often outweigh it.", "Where the asymmetry is near 1, Vzz's sign and axis say little.", "The remaining notes are on the crystal's structure and ground state.", "The crystal's relaxation began in space group C2/c with 24 atoms in the primitive cell, and ended within 0.03 Å of the higher symmetry of space group Cmce.", "Learned potentials relaxed some other structures of this formula and put them higher, and DFT didn't calculate them, so one may still be lower."]}, "run_times": {"this_property": ["r²SCAN single point with electric field gradients (24 atoms, 120 k-points): 15 s on 16 vCPUs (AMD EPYC).", "r²SCAN single point (24 atoms, 120 k-points): 23 s on 16 vCPUs (AMD EPYC).", "Together these used 10 vCPU-minutes."]}}